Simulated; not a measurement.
{"title": "H* → H(g), at a surface C atom at a step's edge on H-covered 4H-SiC(0001) with bilayer steps", "sort": "desorption of a radical", "process": "epitaxy on 4H-SiC from the vapour, or its doping, pretreatment or contamination", "equation": "H* → H(g)", "surface": "H-covered 4H-SiC(0001) with bilayer steps: the face that ends in Si, with a strip of the top bilayer, four zigzag chains wide, that runs along ⟨11-20⟩ and repeats every eight. The slab is two atomic layers thinner between the strips. The site is at the edge that ends in atoms with one dangling bond each. At the other edge, a top atom of Si is bonded to the lower terrace, and one of C bears two H. The terraces are far narrower than an off-axis wafer's, and only one of the polytype's two sorts of bilayer is on top. Each dangling bond bears H. The site is two neighbouring atoms of a step's edge (C and C), which each bear H. The step takes place at the first of those two atoms. In the equation, * marks a group on the surface.", "series": [{"series": "desorption of a radical, as the face changes (reaction: H* → H(g); crystal: 4H-SiC; cover of the other sites: H; other atom's group: H)", "what_changes": "the face", "here": "(0001) with bilayer steps, at a surface C atom at a step's edge"}, {"series": "desorption of a radical, as the reaction changes (crystal: 4H-SiC; face: (0001) with bilayer steps; cover of the other sites: H; other atom's group: H; at a surface C atom at a step's edge)", "what_changes": "the reaction", "here": "H* → H(g)"}], "method": {"slab": "The slab has 6 atomic layers, and was built at the bulk's r²SCAN+rVV10 lattice constants. Its lowest two layers are held, as is the underside's ending of H. The top's reconstruction and cover were chosen, and weren't tested against others. For this record DFT relaxed all but the 96 held atoms of the slab's 224 (Si₈₀C₈₀H₆₄), in a periodic cell of 12.30 by 21.30 Å at 90° (2.62 nm²) that is 20 Å high.", "dft": "Plane-wave PAW DFT in our DFT code, with a cutoff of 510 eV (around which the plane waves fade out), the single k-point (0.25, 0.25), Gaussian smearing of 0.02 eV and a dipole correction. Each gas is one molecule in a box, at the same cutoff. Structures were converged on r²SCAN+rVV10's own forces, to 0.03 eV/Å unless a doubt says otherwise, by our optimiser, in which a learned potential only chooses the next point. Each energy is then a single point with a search for lower electronic states, magnetic ones included. The values in HSE06-D3(BJ), rev-vdW-DF2, RPBE and ωB97M-V are such single points on r²SCAN+rVV10's structures, and not those methods' own minima or saddles. RPBE has no dispersion term, so can put a state that dispersion binds, as it does a large adsorbed molecule, far too high.", "search": "Where a state's sites or forms were searched, that was done with the potential PET-MAD (PET-MAD-S 1.6, learned from r²SCAN without spin), with D3(BJ) added. DFT relaxed the lowest few, and its lowest is given, passing over any that were seen to have split or swapped atoms. A lower form may exist."}, "known_errors": ["Too few measurements were found to check this sort of step. Against the measured barrier to methyl's desorption from GaAs(001), whose face and coverage needn't be ours, r²SCAN+rVV10 was 0.37 eV too low (19% of its size). On the same structures the error was 0.26 eV (13%) in HSE06-D3(BJ), 0.36 eV (18%) in rev-vdW-DF2, 0.74 eV (38%) in RPBE.", "On our structures, mostly of non-metals, VASP's single points repeated 133 of r²SCAN+rVV10's barriers to 0.008 eV on average (1% of their mean size), and 159 reaction energies to 0.012 eV (1%). A finer k-mesh moved such values by under 0.01 eV on average (under 1%), and by 0.17 eV at most.", "Energies are electronic ones, extrapolated to no smearing, with no zero-point, thermal or entropy terms and no spin–orbit coupling. They hold for this slab and coverage, and the slab's size wasn't varied for this case."], "values": [{"quantity": "desorption energy", "definition": "The energy that it takes to break the C–H bond and carry the radical to the gas, with the surface relaxed before and after. No path between the two was calculated.", "eV": {"r²SCAN+rVV10": 4.42, "HSE06-D3(BJ)": 4.49, "rev-vdW-DF2": 4.53, "RPBE": 4.25, "ωB97M-V": 4.68}, "agreement": "The slab's 4 methods with dispersion agree on the sign, and span 0.26 eV, or 6% of r²SCAN+rVV10's value. RPBE, without dispersion, has the same sign as r²SCAN+rVV10."}], "states": {"about": "All of these are r²SCAN+rVV10's, unless a key names another method. An atom's number is its place in the cell, and a bonded neighbour is any atom within about 1.3 times the sum of the covalent radii, which at a saddle can be a mere contact. Bader's charges are left out where their basins were doubtful, and on a slab with covalent bonds between like atoms, where their signs can mislead. Löwdin's are on another scale, and are too positive by the electrons that their orbitals miss, as their mean shows. Atoms' moments are Hirshfeld's. A slab's gap and edges are those of the whole thin slab at its k-points, surface states and underside included, so they aren't the material's own. Those points omit Γ, so they can overstate even the slab's gap, and serve only to compare states. The dipole is the whole cell's, and is positive where its positive end is on top.", "each": [{"state": "the surface before", "formula": "Si₈₀C₈₀H₆₄", "forms_relaxed_by_dft": 2, "bonded_neighbours_Å": {"C30": "H223 1.10, Si14 1.87, Si15 1.87, Si46 1.88", "H223": "C30 1.10"}, "loewdin_charges_e": {"C30": -0.95, "H223": 0.21, "mean of all atoms": 0.04}, "gap_eV": {"r²SCAN+rVV10": 3.36, "HSE06-D3(BJ)": 3.98}, "band_edges_from_the_vacuum_eV": {"r²SCAN+rVV10": {"highest_filled": -5.94, "lowest_empty": -2.58}, "HSE06-D3(BJ)": {"highest_filled": -6.33, "lowest_empty": -2.34}}, "dipole_e_Å": -2.38, "positions_Å": "Si14 3.07 8.77 12.75; Si15 6.15 8.77 12.75; C30 4.61 9.64 12.12; Si46 4.61 9.74 10.24; H223 4.61 10.65 12.54"}, {"state": "the surface after", "formula": "Si₈₀C₈₀H₆₃", "forms_relaxed_by_dft": 2, "bonded_neighbours_Å": {"C30": "Si15 1.85, Si14 1.85, Si46 1.85"}, "loewdin_charges_e": {"C30": -0.78, "mean of all atoms": 0.04}, "moments_muB": {"cell": 1.0, "C30": 0.61}, "gap_eV": {"r²SCAN+rVV10": 1.69, "HSE06-D3(BJ)": 2.38}, "band_edges_from_the_vacuum_eV": {"r²SCAN+rVV10": {"highest_filled": -5.94, "lowest_empty": -4.25}, "HSE06-D3(BJ)": {"highest_filled": -6.32, "lowest_empty": -3.94}}, "dipole_e_Å": -2.4, "positions_Å": "Si14 3.06 8.78 12.76; Si15 6.16 8.78 12.76; C30 4.61 9.50 12.06; Si46 4.61 9.75 10.23"}, {"state": "H in the gas", "formula": "H", "bonded_neighbours_Å": {"H1": "none"}, "loewdin_charges_e": {"H1": 0.0, "mean of all atoms": 0.0}, "moments_muB": {"molecule": 1.0, "H1": 1.0}}]}, "run_times": ["relaxations with the learned potential PET-MAD and D3(BJ), 2 runs (223 to 224 atoms): 38 to 48 s each on 8 vCPUs (AMD EPYC).", "r²SCAN+rVV10 relaxation in our DFT code, with the learned potential PET-MAD choosing the steps, 4 runs (223 to 224 atoms): 61 to 342 s each on 16 vCPUs (AMD EPYC, Intel Xeon).", "r²SCAN+rVV10 single point in our DFT code, with a search for lower electronic states, 4 runs (223 to 224 atoms): 108 to 207 s each on 16 vCPUs (AMD EPYC, Intel Xeon).", "rev-vdW-DF2 single point in our DFT code, with a search for lower electronic states, 2 runs (223 to 224 atoms): 73 to 142 s each on 16 vCPUs (AMD EPYC).", "RPBE single point in our DFT code, with a search for lower electronic states, 2 runs (223 to 224 atoms): 55 to 127 s each on 16 vCPUs (AMD EPYC).", "HSE06-D3(BJ) single point in our DFT code, with a search for lower electronic states, 2 runs (223 to 224 atoms): 21 to 23 s each on one H200.", "ωB97M-V single point in our DFT code, with a search for lower electronic states, 2 runs (223 to 224 atoms): 67 to 84 s each on one H200.", "r²SCAN+rVV10 relaxation of a molecule in our DFT code, with the learned potential PET-MAD choosing the steps (1 atoms): 35 s on 8 vCPUs (AMD EPYC).", "r²SCAN+rVV10 single point of a molecule in our DFT code, with a search for lower electronic states (1 atoms): 34 s on 8 vCPUs (AMD EPYC).", "rev-vdW-DF2 single point of a molecule in our DFT code, with a search for lower electronic states (1 atoms): 10 s on 8 vCPUs (AMD EPYC).", "RPBE single point of a molecule in our DFT code, with a search for lower electronic states (1 atoms): 7 s on 8 vCPUs (AMD EPYC).", "HSE06-D3(BJ) single point of a molecule in our DFT code, with a search for lower electronic states (1 atoms): 8 s on 8 vCPUs (AMD EPYC).", "ωB97M-V single point of a molecule in our DFT code, with a search for lower electronic states (1 atoms): 18 s on 8 vCPUs (AMD EPYC)."]}